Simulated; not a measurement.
{"material": "amorphous Hf₅₆Ba₄₄ oxide", "family": "amorphous high-κ oxides", "design": {"base": "Hf", "second": "Ba", "second_percent": 44, "third": null, "third_percent": 0, "fourth": null, "fourth_percent": 0, "nitrogen": 0}, "nominal_atomic_percent": {"Ba": 17.19, "Hf": 21.88, "O": 60.94}, "method": "One cell of this glass, which learned potentials quenched from the melt and DFT then relaxed. One cell's values scatter about the glass's. Springs kept the hot anions from pairing. So fast a quench leaves more disorder than a real glass has, and the composition may really crystallise or unmix. VASP then calculated the cells in r²SCAN+rVV10 at one k-point, without spin. A cell counts as relaxed if no force is over 0.15 eV/Å. A learned potential proposes how the ions follow a strain or a field, and directions in which it slides are pinned. That can leave one cell's modulus a fifth too high. The moduli are Voigt's averages, an upper bound. Neighbours are counted within 1.32 times the cation's usual distance to its three nearest anions, and their means are over the cations. The mean bond length averages each kind of bond's median. The formation energy is from the elements' crystals and molecules, whose runs had their own cutoff and k-meshes, with no correction. The electrons' responses are plain r²SCAN's. The spectrum is of independent electrons on a finer mesh, with the empty bands raised by HSE06's shift. Tauc's line is fitted where α is 30,000 to 200,000 per cm, and no gap is given where it ends well below the cells' lowest transitions. The index is at 633 nm, from ε∞ in a finite field, with that spectrum's dispersion.", "check_against_measurements": {"summary": "Against measurements on dense films and bulk glasses of oxides and oxynitrides, this method's mean error, and its root-mean-square error in a change, were: density 1% low and 5% (45 cases); Young's modulus 18% low and 21% (29 cases); index 1% high and 3% (34 cases); dielectric constant κ 3% low and 37% (76 cases); Tauc gap 13% low and 23% (31 cases, and 1 with no value). Over amorphous materials of all sorts, they were 1% high and 2% for 50 bond lengths, and 1% high and 13% for 53 coordination numbers. No formation energy or thermal conductivity was compared.", "properties": {"density": {"bar": "met", "least_change_taken_as_resolved": "12%"}, "Young's modulus": {"bar": "missed, with an error in a change of 21% (23% among films), against a bar of 11% and 64% for predicting no change", "least_change_taken_as_resolved": "26%"}, "refractive index": {"bar": "missed, with an error in a change of 4.1% among films, against a bar of 3.5% and 19% for predicting no change", "least_change_taken_as_resolved": "7%"}, "dielectric constant κ": {"bar": "missed, with an error in a change of 37% (45% among films), against a bar of 15% and 90% for predicting no change", "least_change_taken_as_resolved": "57%"}, "Tauc gap": {"bar": "missed, with an error in a change of 23%, against a bar of 9% and 39% for predicting no change", "least_change_taken_as_resolved": "26%"}, "mean bond length": {"bar": "missed, with an error in a change of 2.7% among films, against a bar of 2% and 22% for predicting no change", "least_change_taken_as_resolved": "4%"}, "mean coordination number": {"bar": "missed, with an error in a change of 13% (15% among films), against a bar of 10% and 69% for predicting no change", "least_change_taken_as_resolved": "17%"}}}, "atoms_in_the_cell": {"Ba": 17, "Hf": 22, "O": 61}, "density_g_per_cm3": 7.416, "youngs_modulus_gpa": 76.86, "mean_coordination": 6.436, "mean_bond_length_angstrom": 2.417, "formation_energy_ev_per_atom": -3.522, "bulk_modulus_gpa": 72.208, "shear_modulus_gpa": 29.056, "failures": [], "structure_from_the_learned_potential": {"cubic_cell_side_angstrom": 11.831, "positions_angstrom": {"Ba": [[6.015, 8.986, 4.926], [8.757, 5.642, 3.664], [9.532, 6.243, 11.359], [11.749, 11.198, 2.089], [7.236, 3.846, 10.216], [11.448, 9.207, 9.836], [6.04, 11.612, 8.023], [4.177, 1.656, 4.89], [8.687, 0.029, 10.405], [3.46, 10.048, 10.733], [6.65, 3.14, 1.894], [11.031, 2.336, 4.99], [4.091, 5.929, 10.902], [11.11, 8.472, 4.606], [1.95, 4.301, 2.405], [8.492, 11.556, 3.929], [2.715, 7.564, 7.814]], "Hf": [[3.14, 9.903, 2.45], [7.416, 2.876, 6.564], [6.505, 6.679, 8.024], [8.492, 9.243, 1.295], [6.606, 8.59, 10.35], [2.465, 0.764, 7.976], [5.972, 7.252, 1.851], [1.041, 3.746, 10.929], [6.103, 11.566, 1.249], [10.196, 2.979, 8.37], [0.596, 0.837, 10.625], [3.747, 1.866, 10.972], [2.681, 7.303, 4.119], [1.092, 7.537, 0.567], [2.34, 10.367, 5.553], [5.348, 5.425, 4.997], [4.389, 3.654, 7.926], [11.402, 11.316, 6.893], [10.178, 5.736, 7.137], [10.123, 2.599, 0.99], [8.948, 8.727, 7.344], [1.834, 4.381, 6.381]], "O": [[4.327, 10.724, 1.143], [5.356, 6.866, 6.35], [10.852, 11.372, 5.051], [6.724, 3.918, 4.801], [4.74, 3.341, 9.89], [7.177, 8.86, 8.231], [5.009, 7.716, 9.103], [3.858, 5.709, 3.698], [10.542, 6.099, 5.253], [6.73, 9.513, 2.292], [1.397, 0.314, 6.256], [9.77, 4.842, 9.073], [7.795, 1.188, 5.813], [1.001, 11.507, 9.027], [8.46, 2.251, 0.025], [3.711, 11.281, 6.885], [6.447, 6.728, 3.805], [10.601, 7.593, 7.876], [2.833, 3.555, 11.815], [10.966, 1.38, 7.444], [1.63, 9.216, 3.854], [6.138, 0.769, 2.884], [2.888, 5.03, 8.248], [4.191, 8.274, 2.865], [5.41, 8.065, 0.048], [1.952, 7.877, 10.605], [5.547, 2.141, 7.129], [1.823, 6.28, 5.638], [11.11, 8.057, 0.317], [4.0, 4.26, 5.926], [9.902, 9.588, 2.578], [8.296, 2.271, 8.518], [5.634, 5.433, 1.164], [2.23, 0.556, 11.691], [3.458, 8.676, 5.572], [11.035, 11.567, 11.447], [9.622, 4.361, 1.59], [1.893, 2.278, 9.677], [1.492, 3.374, 4.711], [0.805, 9.613, 6.672], [1.799, 9.458, 1.064], [9.92, 10.388, 8.044], [10.144, 1.53, 2.606], [6.169, 10.534, 10.436], [9.267, 3.814, 6.542], [8.51, 8.921, 11.062], [2.771, 2.523, 7.169], [5.403, 1.415, 0.212], [3.11, 11.342, 3.876], [0.779, 5.54, 11.695], [8.068, 11.239, 0.926], [3.948, 0.576, 9.38], [8.286, 6.679, 7.039], [6.226, 4.652, 7.802], [7.989, 7.249, 1.525], [11.138, 2.54, 10.179], [8.601, 9.228, 5.532], [1.536, 6.826, 2.47], [0.349, 2.659, 0.608], [11.809, 4.277, 7.297], [7.197, 6.499, 9.947]]}}, "structure_relaxed_by_dft": {"cubic_cell_side_angstrom": 11.746, "positions_angstrom": {"Ba": [[5.99, 8.953, 4.858], [8.703, 5.476, 3.533], [9.494, 6.153, 11.213], [11.741, 11.225, 2.236], [7.136, 3.854, 10.22], [11.338, 9.154, 9.754], [5.996, 11.534, 7.943], [3.988, 1.752, 4.875], [8.664, 0.02, 10.258], [3.418, 9.949, 10.638], [6.582, 2.957, 1.924], [10.94, 2.378, 4.98], [4.046, 5.902, 10.894], [11.076, 8.316, 4.631], [1.78, 4.294, 2.404], [8.449, 11.451, 3.855], [2.649, 7.578, 7.772]], "Hf": [[3.136, 9.852, 2.413], [7.288, 2.799, 6.54], [6.407, 6.667, 7.94], [8.71, 9.115, 1.207], [6.588, 8.534, 10.273], [2.431, 0.787, 7.96], [6.055, 7.225, 1.803], [1.034, 3.748, 10.838], [6.18, 11.314, 1.085], [10.068, 2.959, 8.333], [0.596, 0.839, 10.643], [3.734, 1.851, 10.93], [2.699, 7.273, 4.088], [0.978, 7.534, 0.614], [2.325, 10.343, 5.5], [5.31, 5.374, 4.92], [4.321, 3.681, 7.909], [11.324, 11.252, 6.847], [10.05, 5.669, 7.037], [10.077, 2.544, 0.895], [8.871, 8.674, 7.279], [1.788, 4.397, 6.379]], "O": [[4.354, 10.556, 1.095], [5.274, 6.831, 6.267], [10.827, 11.345, 4.988], [6.605, 3.8, 4.759], [4.678, 3.365, 9.867], [7.088, 8.843, 8.16], [4.943, 7.731, 9.034], [3.813, 5.625, 3.628], [10.484, 5.892, 5.13], [6.813, 9.35, 2.117], [1.393, 0.367, 6.221], [9.655, 4.84, 8.967], [7.6, 1.055, 5.854], [0.984, 11.428, 8.997], [8.358, 2.197, 0.028], [3.69, 11.238, 6.828], [6.436, 6.671, 3.77], [10.551, 7.54, 7.69], [2.792, 3.562, 0.02], [10.877, 1.375, 7.437], [1.637, 9.147, 3.842], [6.179, 0.584, 2.764], [2.777, 5.028, 8.262], [4.212, 8.223, 2.847], [5.368, 7.986, 0.026], [1.835, 7.821, 10.558], [5.411, 2.142, 7.111], [1.782, 6.29, 5.604], [10.885, 8.088, 0.409], [3.928, 4.318, 5.94], [9.96, 9.526, 2.645], [8.167, 2.247, 8.483], [5.765, 5.374, 1.111], [2.264, 0.515, 11.649], [3.46, 8.664, 5.531], [10.963, 11.461, 11.431], [9.705, 4.348, 1.438], [1.856, 2.255, 9.631], [1.524, 3.332, 4.718], [0.818, 9.568, 6.658], [1.755, 9.407, 1.068], [9.833, 10.335, 7.981], [10.056, 1.602, 2.601], [6.195, 10.51, 10.546], [9.135, 3.746, 6.486], [8.539, 8.829, 10.858], [2.699, 2.56, 7.161], [5.374, 1.366, 0.201], [3.008, 11.333, 3.792], [0.697, 5.52, 11.661], [8.203, 11.081, 0.895], [3.936, 0.578, 9.335], [8.189, 6.654, 6.944], [6.164, 4.637, 7.752], [8.073, 7.155, 1.485], [10.981, 2.55, 10.176], [8.565, 9.183, 5.472], [1.487, 6.813, 2.47], [0.412, 2.521, 0.569], [11.672, 4.218, 7.258], [7.123, 6.483, 9.857]]}}, "run_times": ["melt and quench on the learned potential PET-MAD-S 1.6 (with VASP's single points, to correct its pressure), 6 runs (100 to 102 atoms): 8,774 to 12,911 s each on 4 vCPUs (AMD EPYC, Intel Xeon).", "r²SCAN+rVV10 relaxation in VASP, 6 runs (100 to 102 atoms): 360 to 2,028 s each on 16 vCPUs (AMD EPYC, Intel Xeon).", "r²SCAN response to a field in VASP, 4 runs (100 to 102 atoms): 1,138 to 2,937 s each on 16 vCPUs (AMD EPYC, Intel Xeon).", "r²SCAN+rVV10 force constants in VASP, 4 runs (100 to 102 atoms): 730 to 1,055 s each on 16 vCPUs (AMD EPYC, Intel Xeon).", "r²SCAN+rVV10 elastic constants in VASP, 6 runs (100 to 102 atoms): 1,299 to 3,896 s each on 16 vCPUs (AMD EPYC, Intel Xeon).", "HSE06 levels in VASP, 4 runs (100 to 102 atoms): 259 to 364 s each on 16 vCPUs (AMD EPYC, Intel Xeon).", "r²SCAN optical spectrum in VASP, 4 runs (100 to 102 atoms): 674 to 1,482 s each on 16 vCPUs (AMD EPYC, Intel Xeon)."]}